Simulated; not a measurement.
{"formula": "ZrPtSn", "space_group": "F-43m", "property": "elastic stiffness", "method": {"name": "r²SCAN, from the stresses under strains of about 1% with the atoms relaxed, at 0 K", "program": "dft", "known_error": "In our tests of r²SCAN on semiconductors and insulators without moments, the bulk modulus was typically 6% from the measured one (167 crystals), and the shear modulus 4%, mostly too high (57)."}, "notes": ["The constants are the independent ones, in Voigt's notation.", "The first three moduli are a polycrystal's, as Hill's means of Reuss's and Voigt's bounds, and they give the sound speeds and the Debye temperature. The hydrostatic bulk modulus is a single crystal's, in the limit of zero pressure. The minimum conductivity is Cahill's estimate of what vibrations alone would carry in the same solid fully disordered, at high temperature, and isn't the crystal's.", "An elastically stable crystal can still have unstable vibrations.", "The values leave out spin–orbit coupling.", "The remaining notes are on the crystal's structure and ground state.", "In an intermetallic compound, boride, carbide or silicide of a transition metal, the gap in r²SCAN can be too wide as well as too narrow.", "With spin–orbit coupling a gap in r²SCAN is usually too narrow, so it needn't be nearer the real one than the gap without."], "structure": {"cell": {"a": 6.378}, "sites": [["Zr", "4a", 0, 0, 0], ["Pt", "4c", 0.25, 0.25, 0.25], ["Sn", "4b", 0.5, 0.5, 0.5]], "relaxed_in": "r²SCAN", "starting_structure": "a calculated one from the Materials Project"}, "values": {"bulk_modulus_GPa": 146, "shear_modulus_GPa": 70.5, "young_modulus_GPa": 182, "poisson_ratio": 0.29, "elastically_stable": true, "elastic_constants_GPa": {"C11": 228, "C12": 105, "C44": 77.4}, "density_g_per_cm3": 10.4, "hydrostatic_bulk_modulus_GPa": 146, "bulk_modulus_bounds_GPa": [146, 146], "shear_modulus_bounds_GPa": [70.0, 71.0], "universal_anisotropy_index": 0.07, "bulk_over_shear_modulus": 2.08, "young_moduli_along_x_y_z_GPa": [161, 161, 161], "linear_compressibilities_along_x_y_z_per_TPa": [2.28, 2.28, 2.28], "longitudinal_sound_speed_km_per_s": 4.81, "transverse_sound_speed_km_per_s": 2.61, "mean_sound_speed_km_per_s": 2.91, "debye_temperature_K": 311, "minimum_lattice_thermal_conductivity_W_per_m_K": 0.72}, "ground_state": {"method": "r²SCAN", "program": "dft", "energy_above_hull_meV_per_atom": 0, "magnetic_order": "none"}, "run_times": {"this_property": ["r²SCAN relaxation in a fixed cell for the elastic constants, 2 runs (3 atoms, 7×7×7 k-mesh, 3 steps): 14 s each on 4 vCPUs (AMD EPYC)."]}}